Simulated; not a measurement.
{"property": "hyperfine couplings of a paramagnetic defect, as ESR and ENDOR would see them", "host": "crystalline InGaZnO₄, with Ga and Zn ordered in rows", "formula": "InGaZnO4", "defect": "Se on a site of O", "symbol": "Se_O", "charge": 1, "spin_S": "1/2", "lies_on": "site 3 of O's 4 kinds (2 Ga and 2 Zn at a mean 2.03 Å in the crystal)", "method": "Every coupling is calculated by DFT, and not measured, in the plane-wave PAW program VASP 6.6.1 (a patched build), with the tensors as in Szász, Hornos, Marsman and Gali (Phys. Rev. B 88, 075202). Each is under its method's name: the screened hybrid HSE06; DD-PBE0, an unscreened hybrid with a share of 1/ε∞ = 0.247 of exact exchange (with ε∞ from r²SCAN in our DFT code); the meta-GGA r²SCAN; or the GGA PBEsol. With less exact exchange a trapped carrier tends to spread further. The cell has 168 sites, on r²SCAN's lattice from our DFT code, with the Γ point alone, a cutoff of 405 eV and the PAW files Ga_d_GW, In_d, O, Se_GW and Zn_GW. The starting structure and the spin came from an earlier search over sites, shapes and spins, in r²SCAN and HSE06 in our DFT code. HSE06 relaxed it at that spin, aiming at forces under 0.05 eV/Å. Each method was then made self-consistent at that one structure and spin, from HSE06's orbitals. The contact term includes VASP's perturbative term for the core's polarisation at O, which VASP finds with a GGA's potential in every method. It leaves out the frozen core's polarisation at Ga, In, Se and Zn. The calculation is scalar-relativistic, with no spin–orbit coupling, and so has no g shift and no orbital term. It has no vibrations either. Nuclear spins, moments and abundances are from EasySpin's table, after Stone (IAEA INDC(NDS)-0658 and 0650). For Zn the quadrupole moment is from Stone's later table (INDC(NDS)-0833).", "lab_check": "For nuclei other than transition-metal guests' own, the method passed its check against 73 measured couplings of 45 centres: HSE06's median error in a coupling's size was 7%, with 65 within 30%. DD-PBE0's was 7%, r²SCAN's 10% and PBEsol's 19%. HSE06's median error in 16 measured quadrupole couplings' sizes was 8%, and 58 of 71 centres had the point group of their source's model. Signs weren't checked, and many of the measured values were read from abstracts or from others' tables. Another 8 measured centres have no finished calculation.", "known_error": "In tests in HSE06 on a few centres, the largest coupling of the atom with the most spin changed by up to 7% in a cell twice as large (5 centres, in SiC, AlN, Si₃N₄ and HfO₂), by up to 3% with a higher cutoff and finer grids (9 centres), and by under 1% when relaxed further (10). In the first two of those tests, weaker couplings changed by up to 11% and 6%. All of those were at the Γ point. For five more centres in smaller cells of InGaZnO₄, In₂O₃ and ZnO, three of them at a mean-value point, the higher cutoff and finer grids changed none by over 4%. In narrower gaps the spin reaches further, and the errors are larger: for Se⁺ in Si, in PBEsol, 512 sites on a mesh changed the nearest Si's coupling by about 20%, and a weaker one by over a factor of two. Each PAW file was tested on a few small radicals or free ions, against all-electron X2C in PySCF in the same functional, with the coupling's operator by our own code. Each isotope below has VASP's error in a for the worst test with s-like spin, and for the worst with pure p or d spin, whose a comes from polarisation alone, where there was such a test. Those errors are percentages of the all-electron HSE06 value, and a positive one lies on the side away from zero. With p or d spin, much of r²SCAN's and PBEsol's difference from HSE06 in a is this error in the core's treatment, so b and the atoms' spins compare the functionals more fairly. The field gradients weren't tested in that way. Quadrupole couplings of B, Zn, Ga, Ge and In may be somewhat off. Searching 47 defects again, with three times the random moves, found a state that was over 0.1 eV lower at 5 of their 154 stable charges (3%), all in oxides.", "definitions": "Couplings are for H = S·A·I, with the state's whole spin S, and include the sign of the isotope's magnetic moment. The isotropic part a is the contact term. The axial part b is half of the dipolar principal value of largest size, so an axial tensor has a + 2b along its axis and a − b across it. At g = 2, 28.0 MHz splits a line by 1 mT. Vzz is the electric field gradient's principal value of largest size, and η is |Vxx − Vyy|/|Vzz|. In the methods other than HSE06, b and Vzz are from the principal values whose axes lie nearest to HSE06's. An atom's spin is the net spin, in electrons, of all the space that is nearer to it than to any other atom, so a vacancy's is shared among its neighbours. The parts by angular momentum are those within its PAW sphere, which misses much of a diffuse orbital and can take in some of a neighbour's. Places are in Å from the defect's middle. They and the axes are in the Cartesian frame of the primitive cell below. A small v is a vacancy.", "notes": ["In the search this charge was never the lowest, at any Fermi level in the gap, so it would be seen only out of equilibrium, as after light or irradiation.", "The a of Zn is rough here, as it leaves out the core's polarisation. VASP's term for that is 11% of it in r²SCAN and 33% of it in PBEsol."], "structure_in_HSE06": {"in_words": "One Se lies on a 4-fold site of O, with 2 Ga at 2.33 Å, 2 Zn at 2.35 to 2.51 Å and 4 O at 2.82 to 2.96 Å.", "atoms_as_element_x_y_z_spin": ["Se 0.00 0.00 0.00 0.56", "Ga -2.03 1.06 -0.43 0.00", "Ga -0.11 -2.29 -0.42 0.00", "Zn 1.99 1.15 -0.50 0.01", "Zn -0.05 -0.03 2.51 0.04", "O -0.13 -1.96 2.02 0.09", "O -1.76 0.87 2.04 0.09", "O 1.68 0.97 2.18 0.04", "O 1.54 0.89 -2.37 0.07"]}, "spin_on_all_atoms_by_element": {"HSE06": {"Ga": -0.01, "In": 0.0, "O": 0.39, "Se": 0.56, "Zn": 0.06}, "DD-PBE0": {"Ga": -0.01, "In": 0.0, "O": 0.39, "Se": 0.56, "Zn": 0.06}, "r²SCAN": {"Ga": -0.01, "In": 0.0, "O": 0.44, "Se": 0.49, "Zn": 0.07}, "PBEsol": {"Ga": 0.0, "In": 0.0, "O": 0.47, "Se": 0.44, "Zn": 0.09}}, "isotopes": {"⁷⁷Se": {"I": "1/2", "γ/2π_MHz/T": 8.157, "natural_abundance_percent": 7.63, "tests_on_radicals": {"with s-like spin": {"all_electron_a_in_HSE06_MHz": 1098, "VASP's_error_percent": {"HSE06": 2, "r²SCAN": -3, "PBEsol": 5}}, "with pure p spin": {"all_electron_a_in_HSE06_MHz": -26.3, "VASP's_error_percent": {"HSE06": 36, "r²SCAN": 220, "PBEsol": -86}}, "VASP's_error_in_b_in_HSE06_percent": 2}}, "¹⁷O": {"I": "5/2", "γ/2π_MHz/T": -5.774, "Q_barn": -0.0256, "natural_abundance_percent": 0.038, "tests_on_radicals": {"with s-like spin": {"all_electron_a_in_HSE06_MHz": -275, "VASP's_error_percent": {"HSE06": 3, "r²SCAN": 15, "PBEsol": 6}}, "with pure p spin": {"all_electron_a_in_HSE06_MHz": -58.8, "VASP's_error_percent": {"HSE06": 5, "r²SCAN": 69, "PBEsol": 19}}, "VASP's_error_in_b_in_HSE06_percent": 2}}, "⁶⁹Ga": {"I": "3/2", "γ/2π_MHz/T": 10.248, "Q_barn": 0.171, "natural_abundance_percent": 60.108, "tests_on_radicals": {"with s-like spin": {"all_electron_a_in_HSE06_MHz": 1783, "VASP's_error_percent": {"HSE06": -1, "r²SCAN": -3, "PBEsol": 0}}, "with pure p spin": {"all_electron_a_in_HSE06_MHz": -310, "VASP's_error_percent": {"HSE06": 22, "r²SCAN": 31, "PBEsol": 5}}, "VASP's_error_in_b_in_HSE06_percent": -2}}, "¹¹⁵In": {"I": "9/2", "γ/2π_MHz/T": 9.386, "Q_barn": 0.77, "natural_abundance_percent": 95.71, "tests_on_radicals": {"with s-like spin": {"all_electron_a_in_HSE06_MHz": 3007, "VASP's_error_percent": {"HSE06": -3, "r²SCAN": 0, "PBEsol": 1}}, "with pure p spin": {"all_electron_a_in_HSE06_MHz": -489, "VASP's_error_percent": {"HSE06": -3, "r²SCAN": 2, "PBEsol": -2}}, "VASP's_error_in_b_in_HSE06_percent": 0}}, "⁶⁷Zn": {"I": "5/2", "γ/2π_MHz/T": 2.669, "Q_barn": 0.122, "natural_abundance_percent": 4.1, "tests_on_radicals": {"with s-like spin": {"all_electron_a_in_HSE06_MHz": 577, "VASP's_error_percent": {"HSE06": -2, "r²SCAN": -1, "PBEsol": 0}}, "VASP's_error_in_b_in_HSE06_percent": 3}}}, "about_the_shells": "No symmetry was imposed on the runs. The approximate point group has those of the crystal's operations that keep the nearby atoms within 0.07 Å (0.2 Å in a flexible network, if its bonds match), and the main spins and their couplings within 15%, in HSE06 or on a mesh if one was run. Spins and tensors are averaged over it, since the supercell and its k-point often have less symmetry than the defect. Where they split like nuclei by more than that, the group found is too low. A shell is the nuclei of one element that lie about as far from the defect's middle and whose principal values match within about 5% of the largest, by symmetry or by chance. Its values are their mean, and its place, neighbours and axis are those of one of them. Only the defect's own atoms, those with the most spin and the most strongly coupled are given, and none that lies nearly as close to the defect's image in the next cell. The values are for one frozen structure, whose spin can be gathered on fewer atoms than ESR finds. A real centre that hops or tunnels between like distortions shows their average, and one on another of the host's sites may differ.", "approximate_point_group": "Cs", "shells": [{"nucleus": "⁷⁷Se", "count": 1, "role": "the defect's own and the one with the most spin in HSE06", "place_Å": "0.00 0.00 0.00", "neighbours": "2 Ga at 2.33 Å and 2 Zn at 2.35 to 2.51 Å", "spin_on_each_atom": {"HSE06": 0.558, "DD-PBE0": 0.559, "r²SCAN": 0.493, "PBEsol": 0.44}, "spin_in_its_sphere_in_HSE06": {"s": 0.011, "p": 0.406, "d": -0.001}, "isotropic_a_MHz": {"HSE06": 79.5, "DD-PBE0": 60.7, "r²SCAN": 127, "PBEsol": 67.5}, "axial_b_MHz": {"HSE06": 334, "DD-PBE0": 335, "r²SCAN": 297, "PBEsol": 265}, "principal_values_in_HSE06_MHz": [748, -256, -253], "axis_of_b_in_HSE06": "-0.17 -0.10 0.98"}, {"nucleus": "¹⁷O", "count": 2, "place_Å": "-1.76 0.87 2.04", "from_the_nearest_atom_with_the_most_spin_Å": 2.83, "neighbours": "1 Ga at 1.86 Å and 2 Zn at 1.97 to 1.99 Å", "spin_on_each_atom": {"HSE06": 0.092, "DD-PBE0": 0.092, "r²SCAN": 0.096, "PBEsol": 0.094}, "spin_in_its_sphere_in_HSE06": {"s": 0.005, "p": 0.08}, "isotropic_a_MHz": {"HSE06": -37.3, "DD-PBE0": -37.3, "r²SCAN": -38.2, "PBEsol": -29.9}, "core's_part_of_a_in_HSE06_MHz": 12.7, "axial_b_MHz": {"HSE06": -15.4, "DD-PBE0": -15.4, "r²SCAN": -15.8, "PBEsol": -14.7}, "principal_values_in_HSE06_MHz": [-68.2, -21.9, -21.7], "axis_of_b_in_HSE06": "0.73 -0.45 -0.52", "quadrupole_coupling_eQVzz/h_MHz": {"HSE06": 4.07, "DD-PBE0": 4.08, "r²SCAN": 4.06, "PBEsol": 4.03}, "η_in_HSE06": 0.57}, {"nucleus": "¹⁷O", "count": 1, "place_Å": "1.54 0.89 -2.37", "from_the_nearest_atom_with_the_most_spin_Å": 2.96, "neighbours": "1 Zn at 1.94 Å and 3 In at 2.17 to 2.18 Å", "spin_on_each_atom": {"HSE06": 0.071, "DD-PBE0": 0.071, "r²SCAN": 0.078, "PBEsol": 0.079}, "spin_in_its_sphere_in_HSE06": {"s": 0.003, "p": 0.06}, "isotropic_a_MHz": {"HSE06": -23.0, "DD-PBE0": -23.0, "r²SCAN": -24.6, "PBEsol": -16.5}, "core's_part_of_a_in_HSE06_MHz": 9.94, "axial_b_MHz": {"HSE06": -11.6, "DD-PBE0": -11.6, "r²SCAN": -12.7, "PBEsol": -12.3}, "principal_values_in_HSE06_MHz": [-46.3, -11.4, -11.4], "axis_of_b_in_HSE06": "-0.51 -0.30 0.80", "quadrupole_coupling_eQVzz/h_MHz": {"HSE06": -1.23, "DD-PBE0": -1.24, "r²SCAN": -1.2, "PBEsol": -1.2}, "η_in_HSE06": 0.14}, {"nucleus": "⁶⁹Ga", "count": 2, "place_Å": "-2.03 1.06 -0.43", "from_the_nearest_atom_with_the_most_spin_Å": 2.33, "neighbours": "3 O at 1.81 to 1.88 Å and 1 Se at 2.33 Å", "spin_on_each_atom": {"HSE06": -0.004, "DD-PBE0": -0.004, "r²SCAN": -0.005, "PBEsol": -0.002}, "spin_in_its_sphere_in_HSE06": {"s": -0.002, "p": -0.005}, "isotropic_a_MHz": {"HSE06": -40.8, "DD-PBE0": -40.2, "r²SCAN": -37.0, "PBEsol": -32.0}, "axial_b_MHz": {"HSE06": -1.21, "DD-PBE0": -1.18, "r²SCAN": -1.38, "PBEsol": -0.74}, "principal_values_in_HSE06_MHz": [-43.2, -39.9, -39.2], "axis_of_b_in_HSE06": "0.81 -0.50 0.30", "quadrupole_coupling_eQVzz/h_MHz": {"HSE06": 29.8, "DD-PBE0": 29.9, "r²SCAN": 27.8, "PBEsol": 27.2}, "η_in_HSE06": 0.99}, {"nucleus": "¹⁷O", "count": 1, "place_Å": "1.68 0.97 2.18", "from_the_nearest_atom_with_the_most_spin_Å": 2.92, "neighbours": "2 Ga at 1.88 Å and 1 Zn at 2.03 Å", "spin_on_each_atom": {"HSE06": 0.042, "DD-PBE0": 0.042, "r²SCAN": 0.045, "PBEsol": 0.046}, "spin_in_its_sphere_in_HSE06": {"s": 0.003, "p": 0.037}, "isotropic_a_MHz": {"HSE06": -21.9, "DD-PBE0": -22.0, "r²SCAN": -23.3, "PBEsol": -20.6}, "core's_part_of_a_in_HSE06_MHz": 5.76, "axial_b_MHz": {"HSE06": -7.29, "DD-PBE0": -7.29, "r²SCAN": -7.56, "PBEsol": -7.22}, "principal_values_in_HSE06_MHz": [-36.5, -14.7, -14.6], "axis_of_b_in_HSE06": "0.80 0.46 0.38", "quadrupole_coupling_eQVzz/h_MHz": {"HSE06": 6.39, "DD-PBE0": 6.39, "r²SCAN": 6.38, "PBEsol": 6.32}, "η_in_HSE06": 0.3}, {"nucleus": "¹¹⁵In", "count": 1, "place_Å": "-0.10 -0.06 -3.43", "from_the_nearest_atom_with_the_most_spin_Å": 3.44, "neighbours": "6 O at 2.12 to 2.27 Å", "spin_on_each_atom": {"HSE06": -0.001, "DD-PBE0": -0.001, "r²SCAN": -0.001, "PBEsol": 0.0}, "spin_in_its_sphere_in_HSE06": {"s": -0.001, "p": -0.002}, "isotropic_a_MHz": {"HSE06": -31.1, "DD-PBE0": -30.7, "r²SCAN": -27.7, "PBEsol": -19.6}, "axial_b_MHz": {"HSE06": -0.62, "DD-PBE0": -0.62, "r²SCAN": -0.59, "PBEsol": -0.28}, "principal_values_in_HSE06_MHz": [-32.3, -30.6, -30.3], "axis_of_b_in_HSE06": "0.23 0.13 0.96", "quadrupole_coupling_eQVzz/h_MHz": {"HSE06": 176, "DD-PBE0": 176, "r²SCAN": 167, "PBEsol": 169}, "η_in_HSE06": 0.8}, {"nucleus": "⁶⁷Zn", "count": 1, "place_Å": "-0.05 -0.03 2.51", "from_the_nearest_atom_with_the_most_spin_Å": 2.51, "neighbours": "4 O at 1.90 to 2.03 Å and 1 Se at 2.51 Å", "spin_on_each_atom": {"HSE06": 0.045, "DD-PBE0": 0.045, "r²SCAN": 0.052, "PBEsol": 0.058}, "spin_in_its_sphere_in_HSE06": {"s": -0.006, "p": -0.005, "d": 0.041}, "isotropic_a_MHz": {"HSE06": -23.9, "DD-PBE0": -23.8, "r²SCAN": -23.1, "PBEsol": -8.16}, "axial_b_MHz": {"HSE06": 5.32, "DD-PBE0": 5.34, "r²SCAN": 6.17, "PBEsol": 6.1}, "principal_values_in_HSE06_MHz": [-29.9, -28.5, -13.2], "axis_of_b_in_HSE06": "-0.09 -0.05 0.99", "quadrupole_coupling_eQVzz/h_MHz": {"HSE06": -8.15, "DD-PBE0": -8.17, "r²SCAN": -7.23, "PBEsol": -7.47}, "η_in_HSE06": 0.12}, {"nucleus": "¹¹⁵In", "count": 2, "place_Å": "3.24 -0.06 -3.34", "from_the_nearest_atom_with_the_most_spin_Å": 4.65, "neighbours": "6 O at 2.13 to 2.25 Å", "spin_on_each_atom": {"HSE06": 0.0, "DD-PBE0": 0.0, "r²SCAN": 0.0, "PBEsol": 0.0}, "spin_in_its_sphere_in_HSE06": {"s": -0.001, "d": 0.001}, "isotropic_a_MHz": {"HSE06": -18.0, "DD-PBE0": -17.3, "r²SCAN": -20.5, "PBEsol": -15.2}, "axial_b_MHz": {"HSE06": 0.73, "DD-PBE0": 0.74, "r²SCAN": 0.8, "PBEsol": 0.96}, "principal_values_in_HSE06_MHz": [-18.8, -18.6, -16.5], "axis_of_b_in_HSE06": "0.83 -0.34 -0.44", "quadrupole_coupling_eQVzz/h_MHz": {"HSE06": 205, "DD-PBE0": 205, "r²SCAN": 196, "PBEsol": 199}, "η_in_HSE06": 0.53}], "agreement_between_methods": {"about": "Each is against HSE06. The overlap is 1 − Σ|s − s′|/Σ(|s| + |s′|) over all atoms, and is 1 where their spins are the same. The counts and the mean are over the shells above that have a principal value of 5 MHz or more in HSE06, and the mean is of the changes' sizes, in the principal value whose axis lies nearest to that of HSE06's largest. DD-PBE0 has nearly HSE06's share of exact exchange in this host, so their agreement is little test.", "DD-PBE0": {"overlap_of_the_atoms'_spins": 1.0, "shells_with_the_same_sign_of_a": "8 of 8", "same_strongest_shell": true, "mean_change_in_the_largest_principal_value_percent": 1}, "r²SCAN": {"overlap_of_the_atoms'_spins": 0.94, "shells_with_the_same_sign_of_a": "8 of 8", "same_strongest_shell": true, "mean_change_in_the_largest_principal_value_percent": 7}, "PBEsol": {"overlap_of_the_atoms'_spins": 0.88, "shells_with_the_same_sign_of_a": "8 of 8", "same_strongest_shell": true, "mean_change_in_the_largest_principal_value_percent": 21}}, "host_crystal": {"space_group": "P2/m", "primitive_cell_Å": ["6.6346 0.0248 0.0275", "-1.6479 2.8543 0.0000", "1.6985 0.9806 8.6074"], "supercell_matrix": [[-2, -3, 1], [0, 3, -1], [-1, -3, -1]], "nearest_image_Å": 13.2}, "run_times": ["a rough start in PBEsol or PBEsol+U, an HSE06 relaxation, and the couplings in HSE06 and then in the three other methods, in VASP (168 atoms): 6,914 s on 32 vCPUs (AMD EPYC)."]}